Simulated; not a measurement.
{"formula": "NaBC6H3F5", "space_group": "P2_1", "property": "Seebeck coefficient against doping and temperature", "of": {"carriers": "holes"}, "method": {"name": "Boltzmann equation at a constant relaxation time, on r²SCAN's bands with spin–orbit coupling and without rVV10", "program": "The DFT code and BoltzTraP2 26.3.1", "known_error": "In our only tests with gaps over 1 eV in r²SCAN, on three oxides and TiCoSb, whose gaps reach 2.2 eV, it fell short of all 14 measured coefficients, typically by a third. Our checks add no k-points between the lines that a note describes, so a value can occasionally be off by several times what they show, above all where many bands cross near an edge, as in a supercell."}, "notes": ["Each mass is that of one parabolic band with as many holes and the same conductivity or Seebeck coefficient.", "The values without an axis are for grains of all orientations side by side. In so low a symmetry the axes are the conductivity's principal ones, which are found anew at each doping and temperature.", "While one sign of carrier conducts, the coefficient depends on how the relaxation time changes with energy, and not on its length. The second set of values has scattering in proportion to the density of states, which in doped crystals missed measurements by more, nearly always falling short, and sometimes had the wrong sign.", "Doping only moves the Fermi level in the static crystal's bands, which is crude at 10²¹ per cm³. Phonon drag and polarons are left out, and whether the crystal can be so doped or so heated isn't calculated.", "The remaining notes are on the crystal's structure and ground state.", "The gap in r²SCAN+rVV10 is typically 20 to 30% too narrow, by our tests."], "caution": "Some of these results are doubtful; see the notes after them.", "values": {"net_doping_per_cm3": [1e+18, 1e+19, 1e+20, 1e+21], "seebeck_coefficient_microvolt_per_K": {"300 K": [734, 536, 340, 156], "600 K": [796, 598, 399, 201], "900 K": [822, 623, 425, 225]}, "seebeck_coefficient_with_scattering_by_density_of_states_microvolt_per_K": {"300 K": [664, 466, 272, 111], "600 K": [761, 563, 366, 176], "900 K": [804, 606, 408, 212]}, "seebeck_coefficient_by_axis_microvolt_per_K": {"best conducting": {"300 K": [733, 534, 338, 149], "600 K": [787, 589, 390, 191], "900 K": [814, 615, 417, 217]}, "second": {"300 K": [799, 600, 403, 208], "600 K": [840, 642, 443, 241], "900 K": [849, 650, 452, 249]}, "third": {"300 K": [658, 460, 264, 94], "600 K": [754, 556, 358, 170], "900 K": [802, 604, 406, 212]}}, "conductivity_over_relaxation_time_1e18_per_ohm_m_s": {"300 K": [0.0062, 0.062, 0.61, 5.5], "600 K": [0.0045, 0.044, 0.44, 4.1], "900 K": [0.0034, 0.034, 0.34, 3.1]}, "conductivity_over_relaxation_time_by_axis_1e18_per_ohm_m_s": {"best conducting": {"300 K": [0.014, 0.14, 1.4, 13], "600 K": [0.0098, 0.098, 0.97, 8.9], "900 K": [0.0071, 0.071, 0.71, 6.6]}, "second": {"300 K": [0.0025, 0.025, 0.25, 2.8], "600 K": [0.0028, 0.028, 0.28, 2.8], "900 K": [0.0025, 0.025, 0.25, 2.4]}, "third": {"300 K": [0.0018, 0.018, 0.17, 0.96], "600 K": [0.00078, 0.0078, 0.076, 0.62], "900 K": [0.00052, 0.0051, 0.051, 0.45]}}, "fermi_level_below_the_valence_band_top_eV": {"300 K": [-0.16, -0.1, -0.03, 0.04], "600 K": [-0.37, -0.25, -0.13, -0.01], "900 K": [-0.61, -0.43, -0.25, -0.06]}, "conductivity_mass_in_electron_masses": {"300 K": [4.5, 4.5, 4.6, 5.1], "600 K": [6.3, 6.3, 6.4, 6.9], "900 K": [8.3, 8.3, 8.4, 8.9]}, "seebeck_mass_in_electron_masses": {"300 K": [6.5, 6.5, 6.5, 6.5], "600 K": [5.2, 5.2, 5.2, 4.9], "900 K": [4.2, 4.2, 4.2, 4.0]}, "highest_power_factor_over_relaxation_time_1e10_W_per_m_K2_s": {"300 K": 13, "600 K": 17, "900 K": 16}, "doping_at_that_power_factor_per_cm3": {"300 K": 9e+20, "600 K": 1e+21, "900 K": 1e+21}, "seebeck_coefficient_at_that_power_factor_microvolt_per_K": {"300 K": 168, "600 K": 201, "900 K": 225}, "gap_of_these_bands_eV": 4.06}, "structure": {"cell": {"a": 4.5, "b": 6.14, "c": 12.531, "beta": 89.49}, "sites": [["Na", "2a", 0.2062, 0, 0.4115], ["B", "2a", 0.2924, 0.2337, 0.5954], ["C", "2a", 0.2518, 0.8872, 0.7214], ["C", "2a", 0.3204, 0.5354, 0.1425], ["C", "2a", 0.3299, 0.7601, 0.8084], ["C", "2a", 0.3765, 0.088, 0.6976], ["C", "2a", 0.4109, 0.6548, 0.23], ["C", "2a", 0.451, 0.3344, 0.1234], ["H", "2a", 0.0505, 0.1804, 0.5605], ["H", "2a", 0.2872, 0.4265, 0.6193], ["H", "2a", 0.4818, 0.212, 0.5246], ["F", "2a", 0.0331, 0.8066, 0.6577], ["F", "2a", 0.1119, 0.6101, 0.0774], ["F", "2a", 0.1947, 0.5712, 0.8284], ["F", "2a", 0.2746, 0.8501, 0.2444], ["F", "2a", 0.3685, 0.2152, 0.0404]], "relaxed_in": "r²SCAN+rVV10", "starting_structure": "a measured one from the Crystallography Open Database"}, "ground_state": {"method": "r²SCAN+rVV10", "program": "dft", "energy_above_hull_meV_per_atom": 727, "magnetic_order": "none"}, "notes_on_the_results": {"notes": ["The bands have a gap of 4.06 eV, against a gap of 4.06 eV without spin–orbit coupling.", "The sums count the calculated bands' states within 1.2 eV of the band edges, with BoltzTraP2's limit on the Fermi function's argument (fd._FD_XMAX) set to 60. For the second set, our script finds the mean squared velocity at each energy in bins of 0.005 meV, on up to eight randomly shifted k-meshes.", "BoltzTraP2 interpolated the bands from 1,242 k-points that symmetry leaves distinct, and misses further points near the edges by about 1 meV. The crystal's lattice planes lie up to 12.5 Å apart, so each k-point near a band edge was put on a line of 16 across the zone, at right angles to those planes. As a check, the sums were repeated with lines of half as many, and with a Fourier series that is smoother from one line to the next, each time with other random shifts. That changes the given tables of Seebeck coefficients and conductivities by 2% or less, with a coefficient's size taken as at least 86 μV/K and at most 500.", "The highest power factor is sought among the dopings of 10¹⁷ to 10²¹ per cm³ that give the coefficient the carriers' own sign, and leave the Fermi level within 0.5 eV of the gap. At 600 and 900 K it is still rising at one of those limits.", "The remaining notes are on the crystal's structure and ground state.", "Its volume ends 8% smaller than in the measured structure from which it began. The calculation leaves out thermal and zero-point expansion."]}, "run_times": {"this_property": ["r²SCAN single point (32 atoms, 30 k-points): 20 s on 4 vCPUs (AMD EPYC).", "r²SCAN single point (32 atoms, 112 k-points): 18 s on 16 vCPUs (AMD EPYC).", "r²SCAN single point with band energies, 2 runs (32 atoms, 30 k-points): 10 s (bands at 69 k-points) and 11 s (bands at 25 k-points) on 16 vCPUs (AMD EPYC).", "r²SCAN+SOC single point with band energies, 3 runs (32 atoms, 30 k-points): from 22 s (bands at 5 k-points) to 3.4 min (bands at 120 k-points) on 16 vCPUs (Intel Xeon), summing to 5.3 min.", "r²SCAN+SOC single point with band energies, 5 runs (32 atoms, 30 k-points): from 2.8 min to 6.8 min (both of those: bands at 224 k-points) on 16 vCPUs (Intel Xeon), summing to 27 min.", "BoltzTraP2, band interpolation and Boltzmann transport, 3 runs (32 atoms, 10 bands): from 14 s (626 irreducible k-points) to 29 s (1,242 irreducible k-points) on 4 vCPUs (AMD EPYC), summing to 68 s.", "Together these used 8.8 vCPU-hours."]}}